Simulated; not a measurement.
{"formula": "BaSn2O2(OH)2", "space_group": "P2_1/m", "property": "surface energy and band edges", "of": {"face": "(1 0 -1)", "termination": "H (out of OH), with O (out of OH) at 0.97 Å and H at 1.38 Å beneath it as cut"}, "method": {"name": "r²SCAN+rVV10 on a slab, with HSE06 for the band edges that are marked so", "program": "dft", "known_error": "In our tests on ten faces, ionisation energies were on average 0.4 eV off in HSE06 and 0.8 in r²SCAN, and up to 1.1 and 1.7 too low (MgO), and seven faces' affinities 0.3 and 0.4 eV off on average, and up to 0.9 and 1.2; the surface energy is untested."}, "notes": ["Layers, chains or molecules can stay where the learned potential left them, with forces under the limit, so the outer atoms' moves are unsure.", "The cut isn't flat, but goes round some atoms.", "The cut breaks 4.1 Ba–O (2.66 Å) bonds per nm², for the two new faces together.", "The slab is bare and stoichiometric. A learned potential (PET-OMat) chose its cut and starting positions, from which r²SCAN+rVV10 relaxed it, with its middle held. A reconstruction may have been missed.", "The values leave out spin–orbit coupling.", "The remaining notes are on the crystal's structure and ground state.", "The gap in r²SCAN+rVV10 is typically 20 to 30% too narrow, by our tests."], "values": {"surface_energy_J_per_m2": 0.43, "ionisation_energy_eV": 4.25, "electron_affinity_eV": 2.05, "ionisation_energy_hse06_eV": 4.49, "electron_affinity_hse06_eV": 1.84, "gap_at_face_eV": 2.2, "tensile_surface_stress_averaged_over_directions_N_per_m": 0.3, "outer_atoms_move_out_from_slab_middle_A": {"H": 0.2}}, "structure": {"cell": {"a": 7.181, "b": 5.731, "c": 7.514, "beta": 108.46}, "sites": [["Ba", "2e", 0.191, 0.25, 0.4351], ["Sn", "2e", 0.0873, 0.25, 0.8927], ["Sn", "2e", 0.6475, 0.25, 0.1425], ["O", "2e", 0.5289, 0.25, 0.3593], ["O", "2e", 0.7942, 0.25, 0.7081], ["O", "4f", 0.1466, 0.5013, 0.7247], ["H", "2e", 0.6348, 0.25, 0.4805], ["H", "2e", 0.7042, 0.25, 0.7808]], "relaxed_in": "r²SCAN+rVV10", "starting_structure": "a measured one from the Crystallography Open Database", "slab": {"atoms": 54, "thickness_A": 17.9, "surface_cell": {"a": 5.73, "b": 8.59, "gamma": 90.0}}}, "ground_state": {"method": "r²SCAN+rVV10", "program": "dft", "energy_above_hull_meV_per_atom": 30, "magnetic_order": "none"}, "notes_on_the_results": {"notes": ["The remaining notes are on the crystal's structure and ground state.", "The crystal's relaxation began in space group P2_1 with 18 atoms in the primitive cell, and ended within 0.03 Å of the higher symmetry of space group P2_1/m."]}, "run_times": {"this_property": ["The learned potential PET-OMat, first guess at the structure, which DFT may not use (18 atoms): 10 s on 4 vCPUs (AMD EPYC).", "The learned potential PET-OMat, screening and relaxations of candidate slabs, 3 runs (at most 128 atoms): from 2.8 min (1 face) to 9.8 min (12 faces) on 16 vCPUs, summing to 16 min.", "r²SCAN+rVV10 relaxation in a fixed cell (36 atoms, 9 k-points, cell with vacuum, 6 steps): 17 s on 16 vCPUs (AMD EPYC).", "r²SCAN+rVV10 single point, 2 runs: 21 s (18 atoms, 48 k-points) and 33 s (36 atoms, 12 k-points, cell with vacuum) on 4 vCPUs.", "r²SCAN+rVV10 relaxation in a fixed cell, 5 runs (cell with vacuum): from 37 s (54 atoms, 9 k-points, 5 steps) to 68 s (54 atoms, 9 k-points, 6 steps) on 16 vCPUs (Intel Xeon), summing to 4.2 min.", "r²SCAN+rVV10 single point, 6 runs (cell with vacuum): from 7 s (36 atoms, 6 k-points) to 49 s (54 atoms, 12 k-points) on 16 vCPUs, summing to 2.9 min.", "r²SCAN+rVV10 single point, 4 runs: from 28 s (18 atoms, 48 k-points) to 40 s (36 atoms, 6 k-points, cell with vacuum) on 4 vCPUs (Intel Xeon), summing to 2.3 min.", "r²SCAN+rVV10 single point with band energies, 3 runs (54 atoms, 12 k-points, bands at 22 k-points, cell with vacuum): 69 s to 2.0 min each on 16 vCPUs (Intel Xeon), summing to 4.9 min.", "r²SCAN+rVV10 single point with band energies, 2 runs (18 atoms, bands at 1 k-point): 17 s (24 k-points) and 22 s (36 k-points) on 4 vCPUs (Intel Xeon).", "HSE06 single point with band energies (18 atoms, 36 k-points, bands at 2 k-points): 43 s on 16 vCPUs (AMD EPYC).", "HSE06 single point, 3 runs (36 atoms, 6 k-points, cell with vacuum): 51 to 95 s each on 16 vCPUs (Intel Xeon), summing to 3.8 min.", "Together these used 8.9 vCPU-hours.", "These runs were for 3 cuts of its faces together."]}}